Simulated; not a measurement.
{"series": "Core levels after adsorption of AcOH on β-Si₃N₄(0001)", "what_changes": "how the surface is ended", "about": "These values are gathered from the members' own records, and the series may have further members that aren't given here. A pair of members is compared in the methods that have both. The methods disagree on it if two put it in opposite orders, each by more than any stated margin, and it's otherwise too close to tell if one is within that margin. Signs are counted likewise. A percentage is null where the mean size is within the margin. Agreement between methods doesn't show that they're right.", "quantities": [{"quantity": "O 1s binding energy from the clean face's vacuum level, in eV", "methods_and_checks": ["Plane-wave PAW DFT in VASP 6.6.1, as the difference of total energies with and without a core hole, corrected on a surface for the hole's periodic images. Each functional takes the same structure, which r²SCAN+rVV10 in our DFT code relaxed, mostly from a learned potential's proposal. Each element's binding energies are tied to one measured line, so the functionals' agreement on their size shows little, and it's their changes between members that test them. The runs have a frozen core, and on our test molecules r²SCAN's 2p shifts of Al, Si, P and S were on average 6 to 7% larger than all-electron PySCF's, by up to 0.6 eV, and some metals' were off by as large a share or more. A small shift whose initial- and final-state parts nearly cancel can be off by a larger one. A member with unlike atoms of an element gives the sort that its note names. Unless the quantity names an element, that atom can be of another element from one member to the next, as the one that binds comes first. Outside metals each face has its own zero, its vacuum level, so a change of binding energy between faces includes that of their potentials, and spectra wouldn't show it as it stands. Members can differ in their site and coverage, and their own records have the known errors."], "members": [{"member": "bare β-Si₃N₄(0001)", "note": "1s of O in AcOH, bonded to C, and to Si of the surface; its sort is unchecked against measurements", "r²SCAN": 537.36, "HSE06": 537.3, "PBEsol": 537.45}, {"member": "β-Si₃N₄(0001) with 6.0 NH₂ and 6.0 NH per nm²", "note": "1s of O in AcOH (which has no bond to the surface), bonded to H and C; its sort is unchecked against measurements", "r²SCAN": 536.78, "HSE06": 536.75, "PBEsol": 536.76}]}, {"quantity": "shift from free AcOH's O bonded to C, in eV", "methods_and_checks": ["Plane-wave PAW DFT in VASP 6.6.1, as the difference of total energies with and without a core hole, corrected on a surface for the hole's periodic images. Each functional takes the same structure, which r²SCAN+rVV10 in our DFT code relaxed, mostly from a learned potential's proposal. Each element's binding energies are tied to one measured line, so the functionals' agreement on their size shows little, and it's their changes between members that test them. The runs have a frozen core, and on our test molecules r²SCAN's 2p shifts of Al, Si, P and S were on average 6 to 7% larger than all-electron PySCF's, by up to 0.6 eV, and some metals' were off by as large a share or more. A small shift whose initial- and final-state parts nearly cancel can be off by a larger one. A member with unlike atoms of an element gives the sort that its note names. Unless the quantity names an element, that atom can be of another element from one member to the next, as the one that binds comes first. Outside metals each face has its own zero, its vacuum level, so a change of binding energy between faces includes that of their potentials, and spectra wouldn't show it as it stands. Members can differ in their site and coverage, and their own records have the known errors."], "members": [{"member": "bare β-Si₃N₄(0001)", "note": "1s of O in AcOH, bonded to C, and to Si of the surface; counted from free AcOH's O bonded to C; its sort is unchecked against measurements", "HSE06": -0.89, "PBEsol": -0.81}, {"member": "β-Si₃N₄(0001) with 6.0 NH₂ and 6.0 NH per nm²", "note": "1s of O in AcOH (which has no bond to the surface), bonded to C; counted from free AcOH's O bonded to C; its sort is unchecked against measurements", "r²SCAN": -2.35, "HSE06": -2.38, "PBEsol": -2.38}]}, {"quantity": "C 1s binding energy from the clean face's vacuum level, in eV", "methods_and_checks": ["Plane-wave PAW DFT in VASP 6.6.1, as the difference of total energies with and without a core hole, corrected on a surface for the hole's periodic images. Each functional takes the same structure, which r²SCAN+rVV10 in our DFT code relaxed, mostly from a learned potential's proposal. Each element's binding energies are tied to one measured line, so the functionals' agreement on their size shows little, and it's their changes between members that test them. The runs have a frozen core, and on our test molecules r²SCAN's 2p shifts of Al, Si, P and S were on average 6 to 7% larger than all-electron PySCF's, by up to 0.6 eV, and some metals' were off by as large a share or more. A small shift whose initial- and final-state parts nearly cancel can be off by a larger one. A member with unlike atoms of an element gives the sort that its note names. Unless the quantity names an element, that atom can be of another element from one member to the next, as the one that binds comes first. Outside metals each face has its own zero, its vacuum level, so a change of binding energy between faces includes that of their potentials, and spectra wouldn't show it as it stands. Members can differ in their site and coverage, and their own records have the known errors."], "members": [{"member": "bare β-Si₃N₄(0001)", "note": "1s of C in AcOH, bonded to 2 O and C, and to N of the surface; its sort is unchecked against measurements", "r²SCAN": 294.6, "HSE06": 294.73, "PBEsol": 294.54}, {"member": "β-Si₃N₄(0001) with 6.0 NH₂ and 6.0 NH per nm²", "note": "1s of C in AcOH (which has no bond to the surface), bonded to 2 O and C; its own record has a doubt; its sort is unchecked against measurements. Its energy was slow to settle, probably as electrons drifted into a level that the hole pulls down, so every functional's value may include some or all of that transfer. Its values, but for PBEsol's, are from a second start, which stops sooner, with less transfer of electrons, and where a transfer is real the first may be the better.", "HSE06": 293.12, "PBEsol": 292.76}]}, {"quantity": "shift from free AcOH's C bonded to 2 O and C, in eV", "methods_and_checks": ["Plane-wave PAW DFT in VASP 6.6.1, as the difference of total energies with and without a core hole, corrected on a surface for the hole's periodic images. Each functional takes the same structure, which r²SCAN+rVV10 in our DFT code relaxed, mostly from a learned potential's proposal. Each element's binding energies are tied to one measured line, so the functionals' agreement on their size shows little, and it's their changes between members that test them. The runs have a frozen core, and on our test molecules r²SCAN's 2p shifts of Al, Si, P and S were on average 6 to 7% larger than all-electron PySCF's, by up to 0.6 eV, and some metals' were off by as large a share or more. A small shift whose initial- and final-state parts nearly cancel can be off by a larger one. A member with unlike atoms of an element gives the sort that its note names. Unless the quantity names an element, that atom can be of another element from one member to the next, as the one that binds comes first. Outside metals each face has its own zero, its vacuum level, so a change of binding energy between faces includes that of their potentials, and spectra wouldn't show it as it stands. Members can differ in their site and coverage, and their own records have the known errors."], "members": [{"member": "bare β-Si₃N₄(0001)", "note": "1s of C in AcOH, bonded to 2 O and C, and to N of the surface; counted from free AcOH's C bonded to 2 O and C; its sort is unchecked against measurements", "r²SCAN": -0.66, "HSE06": -0.74, "PBEsol": -0.62}, {"member": "β-Si₃N₄(0001) with 6.0 NH₂ and 6.0 NH per nm²", "note": "1s of C in AcOH (which has no bond to the surface), bonded to 2 O and C; counted from free AcOH's C bonded to 2 O and C; its own record has a doubt; its sort is unchecked against measurements. Its energy was slow to settle, probably as electrons drifted into a level that the hole pulls down, so every functional's value may include some or all of that transfer. Its values, but for PBEsol's, are from a second start, which stops sooner, with less transfer of electrons, and where a transfer is real the first may be the better.", "HSE06": -2.35, "PBEsol": -2.4}]}, {"quantity": "shift from free AcOH's O bonded to H and C, in eV", "methods_and_checks": ["Plane-wave PAW DFT in VASP 6.6.1, as the difference of total energies with and without a core hole, corrected on a surface for the hole's periodic images. Each functional takes the same structure, which r²SCAN+rVV10 in our DFT code relaxed, mostly from a learned potential's proposal. Each element's binding energies are tied to one measured line, so the functionals' agreement on their size shows little, and it's their changes between members that test them. The runs have a frozen core, and on our test molecules r²SCAN's 2p shifts of Al, Si, P and S were on average 6 to 7% larger than all-electron PySCF's, by up to 0.6 eV, and some metals' were off by as large a share or more. A small shift whose initial- and final-state parts nearly cancel can be off by a larger one. A member with unlike atoms of an element gives the sort that its note names. Unless the quantity names an element, that atom can be of another element from one member to the next, as the one that binds comes first. Outside metals each face has its own zero, its vacuum level, so a change of binding energy between faces includes that of their potentials, and spectra wouldn't show it as it stands. Members can differ in their site and coverage, and their own records have the known errors."], "members": [{"member": "bare β-Si₃N₄(0001)", "note": "1s of O in AcOH, bonded to H and C; counted from free AcOH's O bonded to H and C; its sort is unchecked against measurements", "r²SCAN": -2.12, "HSE06": -2.15, "PBEsol": -2.12}, {"member": "β-Si₃N₄(0001) with 6.0 NH₂ and 6.0 NH per nm²", "note": "1s of O in AcOH (which has no bond to the surface), bonded to H and C; counted from free AcOH's O bonded to H and C; its sort is unchecked against measurements", "r²SCAN": -3.36, "HSE06": -3.4, "PBEsol": -3.38}], "agreement": {"margin": 0.1, "all methods": {"on_each_member's_sign": {"agree": 2, "disagree": 0}, "on_each_pair's_order": {"agree": 1, "disagree": 0}}, "HSE06 against r²SCAN": {"on_each_member's_sign": {"agree": 2, "disagree": 0}, "on_each_pair's_order": {"agree": 1, "disagree": 0}, "mean_difference": -0.035, "mean_absolute_difference_as_percent_of_the_mean_size": 1.3, "mean_absolute_difference_in_changes_between_members_as_percent_of_their_mean_size": 0.8}, "PBEsol against r²SCAN": {"on_each_member's_sign": {"agree": 2, "disagree": 0}, "on_each_pair's_order": {"agree": 1, "disagree": 0}, "mean_difference": -0.01, "mean_absolute_difference_as_percent_of_the_mean_size": 0.4, "mean_absolute_difference_in_changes_between_members_as_percent_of_their_mean_size": 1.6}}}, {"quantity": "shift from free AcOH's C bonded to 3 H and C, in eV", "methods_and_checks": ["Plane-wave PAW DFT in VASP 6.6.1, as the difference of total energies with and without a core hole, corrected on a surface for the hole's periodic images. Each functional takes the same structure, which r²SCAN+rVV10 in our DFT code relaxed, mostly from a learned potential's proposal. Each element's binding energies are tied to one measured line, so the functionals' agreement on their size shows little, and it's their changes between members that test them. The runs have a frozen core, and on our test molecules r²SCAN's 2p shifts of Al, Si, P and S were on average 6 to 7% larger than all-electron PySCF's, by up to 0.6 eV, and some metals' were off by as large a share or more. A small shift whose initial- and final-state parts nearly cancel can be off by a larger one. A member with unlike atoms of an element gives the sort that its note names. Unless the quantity names an element, that atom can be of another element from one member to the next, as the one that binds comes first. Outside metals each face has its own zero, its vacuum level, so a change of binding energy between faces includes that of their potentials, and spectra wouldn't show it as it stands. Members can differ in their site and coverage, and their own records have the known errors."], "members": [{"member": "bare β-Si₃N₄(0001)", "note": "1s of C in AcOH, bonded to 3 H and C; counted from free AcOH's C bonded to 3 H and C; its sort is unchecked against measurements", "r²SCAN": -1.18, "HSE06": -1.18, "PBEsol": -1.18}, {"member": "β-Si₃N₄(0001) with 6.0 NH₂ and 6.0 NH per nm²", "note": "1s of C in AcOH (which has no bond to the surface), bonded to 3 H and C; counted from free AcOH's C bonded to 3 H and C; its sort is unchecked against measurements", "r²SCAN": -1.9, "HSE06": -1.89, "PBEsol": -1.93}], "agreement": {"margin": 0.1, "all methods": {"on_each_member's_sign": {"agree": 2, "disagree": 0}, "on_each_pair's_order": {"agree": 1, "disagree": 0}}, "HSE06 against r²SCAN": {"on_each_member's_sign": {"agree": 2, "disagree": 0}, "on_each_pair's_order": {"agree": 1, "disagree": 0}, "mean_difference": 0.005, "mean_absolute_difference_as_percent_of_the_mean_size": 0.3, "mean_absolute_difference_in_changes_between_members_as_percent_of_their_mean_size": 1.4}, "PBEsol against r²SCAN": {"on_each_member's_sign": {"agree": 2, "disagree": 0}, "on_each_pair's_order": {"agree": 1, "disagree": 0}, "mean_difference": -0.015, "mean_absolute_difference_as_percent_of_the_mean_size": 1.0, "mean_absolute_difference_in_changes_between_members_as_percent_of_their_mean_size": 4.2}}}]}